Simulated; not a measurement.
{"formula": "LaAg8In3", "space_group": "P3m1", "property": "orbital make-up of the electronic states", "method": {"name": "r²SCAN, with Löwdin's projections of the states", "program": "our DFT code", "known_error": "In our tests on 61 crystals, our DFT code and VASP agreed within 0.05 eV on a centre and 1 point on a share nine times in ten, but another choice of orbitals often changes a share by 10 to 60% of itself, and typically moves a centre by 0.1 eV, or by 0.3 for an early metal's d and 0.7 for a metal's p."}, "notes": ["Our DFT code projects the states on free atoms' orbitals, made orthogonal by Löwdin's method, and our own script averages over energy, so counts and shares are approximate.", "A shell's centre is the mean energy of the middle 80% of its filled states, over all its element's atoms, and its marks are the means around their 10% and 90% points. Its count includes its share of the bonds, so a formally empty shell has one too.", "Energies are from the Fermi level, and states are counted down to −12 eV, or −17 for La 5d, In 5s and In 5p. A shell may have gaps between its marks, so its centre is a mean and needn't be a level. Weight in a distant band can pull a mark far out, and the centre too.", "Densities of states are of both spins, and are converged to about 5%, except beside narrow peaks and in dips. Those at the Fermi level are averaged over about 0.1 eV, so beside a steep edge they take in its tail.", "The rest of the states lies in shells that aren't named, such as most elements' outer s, or in no orbital, as between the atoms. Most metals' empty p shells aren't projected on, so their neighbours' counts and shares take in part of that weight.", "The d shell of La is wide enough to take in part of the neighbours' states, so its weight in the filled states and at the Fermi level can be too high.", "The f shell of La is empty in the free atom, so its count is mixed in from other states, and its weight in the filled states and at the Fermi level depends much on the projection.", "These states are calculated without spin–orbit coupling, which would split In 5p."], "structure": {"cell": {"a": 5.603, "c": 9.114}, "sites": [["La", "1a", 0, 0, 0], ["Ag", "1b", "1/3", "2/3", 0.0731], ["Ag", "1b", "1/3", "2/3", 0.5698], ["Ag", "3d", 0.1639, 0.8361, 0.3247], ["Ag", "3d", 0.5027, 0.4973, 0.8136], ["In", "1a", 0, 0, 0.6192], ["In", "1c", "2/3", "1/3", 0.1446], ["In", "1c", "2/3", "1/3", 0.5121]], "relaxed_in": "r²SCAN", "starting_structure": "a calculated one from the Alexandria database"}, "values": {"filled_shells": {"La 5d": {"electrons_per_atom": 2.3, "centre_eV": -2.56, "lower_mark_eV": -6.0, "upper_mark_eV": -0.3}, "La 4f": {"electrons_per_atom": 0.2, "centre_eV": -2.0, "lower_mark_eV": -5.5, "upper_mark_eV": -0.2}, "Ag 4d": {"electrons_per_atom": 9.8, "centre_eV": -4.97, "lower_mark_eV": -6.2, "upper_mark_eV": -3.7}, "In 5s": {"electrons_per_atom": 1.4, "centre_eV": -5.07, "lower_mark_eV": -7.8, "upper_mark_eV": -1.4}, "In 5p": {"electrons_per_atom": 2.3, "centre_eV": -2.83, "lower_mark_eV": -6.3, "upper_mark_eV": -0.4}}, "states_at_the_fermi_level_per_eV_per_atom": 0.27, "mean_states_per_eV_per_atom_in_ranges_from_the_fermi_level": {"−1.5 to 0 eV": 0.36, "−0.3 to 0 eV": 0.34, "0 to 0.3 eV": 0.29, "0 to 1.5 eV": 0.38}, "shares_at_the_fermi_level_percent": {"In 5p": 36, "La 5d": 16, "In 5s": 9, "Ag 4d": 9, "La 4f": 2, "the rest": 28}, "states_at_the_fermi_level_per_eV_per_atom_of_its_element": {"La 5d": 0.52, "La 4f": 0.078, "Ag 4d": 0.035, "In 5s": 0.097, "In 5p": 0.39}}, "ground_state": {"method": "r²SCAN", "program": "our DFT code", "energy_above_hull_meV_per_atom": 91, "magnetic_order": "none"}, "notes_on_the_results": {"notes": ["Within 1.5 eV of the Fermi level the density of states, per eV and atom and averaged over about 0.1 eV, is highest (0.56) at +0.90 eV. Within 1.5 eV of the Fermi level it is lowest (0.23) at −1.45 eV."]}, "run_times": {"this_property": ["Our DFT code, r²SCAN single point with density of states (12 atoms, 256 k-points, 1,568-point k-mesh for the density of states): 33 s on 16 vCPUs (AMD EPYC)."]}}